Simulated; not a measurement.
{"formula": "Zr2Ni4AlSb", "space_group": "P-3m1", "property": "plasma frequency and Fermi velocity", "method": {"name": "r²SCAN", "program": "The DFT code and BoltzTraP2 26.3.1", "known_error": "In our tests on 28 metals, its plasma frequencies missed the measured ones by 13% in the median and were mostly too high, most of all in the magnets Fe and FeSn, at 1.7 and 2.6 times the measured."}, "notes": ["BoltzTraP2 interpolated the bands from 198 irreducible k-points. The sums over the Fermi surface are at 300 K, without spin–orbit coupling. The plasma frequency is Drude's, unscreened. All electrons are taken to have one mean free path λ, which isn't calculated. Correlations that make electrons heavier are left out."], "structure": {"cell": {"a": 4.138, "c": 8.188}, "sites": [["Zr", "2d", "1/3", "2/3", 0.2415], ["Ni", "2d", "1/3", "2/3", 0.6006], ["Ni", "2d", "1/3", "2/3", 0.9208], ["Al", "1a", 0, 0, 0], ["Sb", "1b", 0, 0, 0.5]], "relaxed_in": "r²SCAN", "starting_structure": "a calculated one from the Open Quantum Materials Database"}, "values": {"plasma_frequency_eV": 3.45, "rms_fermi_velocity_1e5_m_per_s": 3.56, "resistivity_times_mean_free_path_1e-16_ohm_m2": 15.8, "lowest_plasma_frequency_eV": 1.93, "highest_plasma_frequency_eV": 4.0, "resistivity_times_mean_free_path_along_best_axis_1e-16_ohm_m2": 12.4, "resistivity_times_mean_free_path_along_worst_axis_1e-16_ohm_m2": 34.3}, "ground_state": {"method": "r²SCAN", "program": "dft", "energy_above_hull_meV_per_atom": 25, "magnetic_order": "none"}, "notes_on_the_results": {"notes": ["The plasma frequency is 4.00 eV in the ab plane and 1.93 along c, with a root mean square of 3.45. On their own k-mesh, these sums have 0.55 states per eV and atom at the Fermi level.", "The resistivity times λ is 12.4 × 10⁻¹⁶ Ω m² in the ab plane and 34.3 along c, with a harmonic mean of 15.8."]}, "run_times": {"this_property": ["r²SCAN single point with band energies (8 atoms, 450 k-points, bands at 84 k-points): 19 s on 4 vCPUs (AMD EPYC).", "r²SCAN single point with band energies, 2 runs (8 atoms, 450 k-points): 9 s (bands at 198 k-points) and 12 s (bands at 320 k-points) on 16 vCPUs (AMD EPYC).", "BoltzTraP2, band interpolation and Boltzmann transport, 2 runs (8 atoms, 6 bands): 4 s (84 irreducible k-points) and 4 s (198 irreducible k-points) on 4 vCPUs (AMD EPYC).", "Together these used 7.4 vCPU-minutes."]}}